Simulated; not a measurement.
{"formula": "LaZrZn2", "space_group": "P4/mmm", "property": "optical response and colour of a metal", "method": {"name": "r²SCAN", "program": "dft", "known_error": "In our tests on 21 metals, its reflectance near 633 nm missed the measured one by 4 percentage points in the median, but by 19 to 28 in copper, TiN and AuAl₂, and in an earlier test by 38 in VN."}, "notes": ["The spectrum is that of independent particles, without local fields or spin–orbit coupling. The free electrons' damping isn't calculated, but taken as 0.1 eV. The transitions between bands are smeared by 0.1 eV, and their lifetimes, which would smooth peaks and dips, are left out.", "A reflectance is a flat surface's at normal incidence, and the colour is that of its mirror reflection in daylight. They and ε are means over polarisations. The film is free-standing and has that mean ε, and the sunlight is AM1.5G. The sphere is far smaller than the wavelength, and a value for a range is a mean over photon energy. The dip is the lowest clear local minimum from 390 to 750 nm, and its place is only rough.", "r²SCAN misplaces the f levels of La, so the transitions from or to them are unreliable.", "The lowest plasmon is taken as the first energy at which ε₁ rises through zero with an ε₂ under 2, or under 5 if that zero is sharp. The strongest peak of energy loss can lie far higher. Over 8 eV ε₁ often grazes zero, so the plasmon can be many eV wide, and another zero could have counted. Its energy hasn't been tested against measurement."], "structure": {"cell": {"a": 3.486, "c": 7.216}, "sites": [["La", "1a", 0, 0, 0], ["Zr", "1b", 0, 0, 0.5], ["Zn", "2h", 0.5, 0.5, 0.2979]], "relaxed_in": "r²SCAN", "starting_structure": "a calculated one from the Alexandria database"}, "values": {"unscreened_plasma_energy_of_free_electrons_eV": 3.55, "least_unscreened_plasma_energy_over_polarisations_eV": 2.63, "polarisation_of_plasmon_and_onset": "across c", "lowest_plasmon_eV": 12.85, "interband_onset_eV": null, "reflectance_percent": {"450 nm": 61, "550 nm": 53, "633 nm": 53, "650 nm": 53}, "permittivity_at_633_nm": {"ε1": -0.2, "ε2": 19}, "dip_in_reflectance": {"wavelength_nm": 600, "reflectance_percent": 52}, "interband_ε2": {"0.5 eV": 40, "0.75 eV": 34, "1 eV": 34, "1.25 eV": 32, "1.5 eV": 29, "2 eV": 18, "3 eV": 11, "5 eV": 5.6}, "plasmonic_quality_−ε1/ε2_at_633_nm": 0.01, "colour_CIELAB": {"L*": 78, "a*": 1, "b*": -7, "C*": 7}, "sunlight_absorbed_by_an_opaque_piece_percent": 41, "daylight_through_a_10_nm_film_percent": 22, "width_of_hyperbolic_range_eV": 0.0, "absorption_of_a_small_sphere_in_water_um2_per_um3": {"400 to 700 nm": 14, "700 to 1350 nm": 4.9}, "mean_interband_ε2_from_800_to_2500_nm": 33}, "ground_state": {"method": "r²SCAN", "program": "dft", "energy_above_hull_meV_per_atom": 54, "magnetic_order": "none"}, "notes_on_the_results": {"notes": ["The free electrons' plasma energy is 3.55 eV (3.9 across c and 2.6 along c). The plasmon is given for light polarised across c, where the crystal conducts best. That polarisation's ε₁ first rises through zero at 0.84 eV, but with an ε₂ of 32 that is too damped to count as a plasmon. The lowest zero that is sharp, or has little loss, is the plasmon at 12.85 eV.", "Up to 8 eV, the mean ε₂ of the transitions between bands has a local peak of 8.5 at 5.3 eV. For light polarised across c, the ε₂ of the transitions between bands is already over 1 at 0.3 eV, the lowest energy that is looked at, so no onset is given. A clear window, in which it stays under 1 just above the plasmon, is looked for only where the plasmon lies under 5 eV.", "At 633 nm, by axis, ε is −2.6 + 20i across c and 4.7 + 16i along c. Depending on the polarisation, it reflects 56% across c and 46% along c, a contrast of 11 points by the unrounded values.", "Between 0.5 and 5 eV, a small sphere of it in water absorbs with its most prominent peak at 4.74 eV, where its cross-section for each volume is 76 μm² per μm³ and ε is −1.7 + 4.8i for the polarisation that absorbs most. The sphere's plasmon needs ε₁ near −3.5 and a small ε₂.", "From 1.77 eV to 2.53 eV, ε₁ is negative for one polarisation and positive for another, and that is the widest of several such stretches. But to count as hyperbolic it has to be larger in size than ε₂ in both, and no such range is 0.05 eV wide. Within that stretch it comes nearest at 1.85 eV, where ε is −3.3 + 21i across c and 2.6 + 16i along c."]}, "run_times": {"this_property": ["r²SCAN single point with independent-particle optics (4 atoms, 648 k-points, 324-point k-mesh for the optics, 68 bands, k·p interpolation between the k-points): 35 s on 4 vCPUs (AMD EPYC)."]}}